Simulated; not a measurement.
{"molecule": "Rh(EtCp)(C2H4)", "what": "How (ethylcyclopentadienyl)(ethylene)rhodium ionises, takes up an electron and breaks into ions, in the gas", "formula": "C9H13Rh", "ligands": {"EtCp": "ethylcyclopentadienyl", "C2H4": "ethylene"}, "about": "Each species is calculated as one molecule in vacuum, in its lowest form found. Molecules are chosen to fill series, and some have never been made.", "series": ["The ions of Rh(C2H4)X, in the gas", "The ions of Rh(EtCp)L (L neutral), in the gas", "The ions of Rh(EtCp)(C2H4)ₙ, in the gas", "Ions by the loss of X from Rh(C2H4)X, in the gas", "Ions by the loss of EtCp from Rh(EtCp)L (L neutral), in the gas", "Ions by the loss of EtCp from Rh(EtCp)(C2H4)ₙ, in the gas", "Ions by the loss of C2H4 from Rh(C2H4)X, in the gas", "Ions by the loss of L from Rh(EtCp)L (L neutral), in the gas"], "method": {"program": "PySCF 2.15.1, with density fitting. Our own code converges most of its orbitals, by direct minimisation, moves the atoms, and does some of its sums in a faster order.", "structures": "Relaxed in ωB97X-D3(BJ) and def2-TZVP (def2-SVP on C and H past 12 atoms), with core potentials beyond Kr, and with diffuse s and p functions for an anion. Differences of its forces gave the harmonic vibrations. Hirshfeld's charges and spins rest on spherical, spin-restricted Hartree–Fock atoms in their ground configurations, with fractional fillings.", "search": "A neutral's shapes, conformers and spins were searched with the learned potential OrbMol-v2, and then with DFT. Each ion was relaxed in its likely spins, first in def2-SVP, from the neutral's structure, from forms that the potential proposed and, with up to 8 atoms, from stretched and bent ones. It's the lowest form that any start reached, even if its bonds changed. Other isomers weren't searched for, and may lie lower.", "energies": "Differences of single points on those structures, with all electrons and scalar relativity (X2C), in x2c-TZVPPall with diffuse s, p and d functions (on H, x2c-TZVPall with a diffuse s). Each electronic state is the lowest found in ωB97X-D3(BJ), and the other methods start from it. Open shells are unrestricted, and so is a singlet where that was found to lower it. The main method is ωB97M-V, whose VV10 term is added after convergence, and B2GP-PLYP is a double hybrid. Each species has the spin that is lowest in ωB97M-V, unless all three other functionals put another lower. PBE0, and r²SCAN more so, tend to spread a hole or an extra electron too widely, which makes such ions too stable. An anion counts only if it holds its electron, in ωB97M-V and at its own structure, since the energy of one that doesn't depends on the basis.", "shared_terms": "Every method's value includes the same spin–orbit shift, from two-component X2C with Boettger's screening, in a split-valence basis, with 30% exact and 70% non-collinear Slater exchange, whose spin part is scaled where a transition metal's spin would otherwise change. In tests that scaling itself lowered a state by up to 0.14 eV (2% of an ionisation energy), and which states had it isn't recorded. The shift can also miss much of a degenerate level's lowering, which matters most in small radicals of heavy metals. Adiabatic values and thresholds are for 0 K, with the same unscaled zero-point energies. Vertical ones have none. An affinity is positive where the anion lies below the neutral.", "neutrals_whose_search_was_refined_in_PBE0-D3(BJ)_in_dft": ["Rh(EtCp)(C2H4)", "EtCp", "Rh(EtCp)", "C2H4"]}, "checks_against_measurements": ["On 24 measured vertical ionisation energies of transition metals' compounds (d⁰ and d¹⁰ halides and oxides, metallocenes and two carbonyls), ωB97M-V is off by a mean of 0.22 eV (2.3%), which passes the limit of 5% that was set beforehand, as do its trends. It had no case like this one, so this counts as unchecked.", "On 23 measured adiabatic ionisation energies of transition metals' compounds (small oxides, carbonyls, Cp compounds and three monofluorides), ωB97M-V is off by a mean of 0.22 eV (2.9%), which passes the limit of 5% that was set beforehand, as do its trends. It had no case like this one, so this counts as unchecked.", "On 36 measured adiabatic electron affinities of transition metals' compounds (mostly oxides and carbonyls, with only two halides), ωB97M-V is off by a mean of 0.20 eV (9.8%), which passes the limit of 12% that was set beforehand, as do its trends. It had no case like this one, so this counts as unchecked.", "On 14 measured vertical detachment energies (two thirds of them of metal halides' closed-shell anions), ωB97M-V is off by a mean of 0.13 eV (2.7%), but that is too few to judge. It gave no value for 1 more. Its mean signed error is -2.0%, and its largest is 0.22 eV. Its differences between related molecules are 17% off, and 5 of the 5 that are clearly not zero have the right sign. The other methods' mean errors are PBE0-D3(BJ) 11.1% on 14, r²SCAN-D4 15.0% on 14, B2GP-PLYP-D3(BJ) 5.4% on 14, CCSD(T) 1.2% on 14.", "On 16 measured thresholds of dissociative ionisation (of halomethanes, three hydrides and three carbonyls), ωB97M-V is off by a mean of 0.25 eV (2.1%), which passes the limit of 3% that was set beforehand, as do its trends. It had no case like this one, so this counts as unchecked.", "Vertical affinities and the other thresholds have no check of their own."], "check_of_the_search": "120 of these molecules, of up to 25 atoms, were drawn at random and calculated again from other starts, with twice the search. Of 63 main-group ones, 59 kept their ionisation energies and adiabatic affinity within 0.05 eV (about 0.5% of an ionisation energy), and in 1 a value changed by over 0.2 eV or only one search found the ion. Of 57 with a transition metal, 54 kept their ionisation energies and adiabatic affinity within 0.05 eV (about 0.5% of an ionisation energy), and in none a value changed by over 0.2 eV or only one search found the ion.", "check_in_a_second_code": "Psi4 1.11 repeated ωB97M-V's single points for 56 small molecules drawn at random, from its own first guess and with no search for the electronic state. Of 99 adiabatic ionisation energies and affinities, 88 agree within 0.02 eV (about 0.2% of an ionisation energy, or 1% of an affinity), and 9 differ by over 0.1 eV. In 8 of those Psi4's total energies are the higher, as they would be if it stopped in a higher state. The median difference is 0.3 meV. ", "doubts": ["Some of these results are doubtful; see the notes after them."], "ionisation": {"vertical_ionisation_energy": {"eV": {"ωB97M-V": 6.8, "PBE0-D3(BJ)": 6.69, "r²SCAN-D4": 6.63, "B2GP-PLYP-D3(BJ)": 6.83}, "agreement": "They agree on its sign, and span 0.20 eV (3% of ωB97M-V's).", "of_which_eV": {"spin–orbit": -0.01}}, "adiabatic_ionisation_energy": {"eV": {"ωB97M-V": 6.43, "PBE0-D3(BJ)": 6.4, "r²SCAN-D4": 6.39, "B2GP-PLYP-D3(BJ)": 6.53}, "agreement": "They agree on its sign, and span 0.14 eV (2% of ωB97M-V's).", "of_which_eV": {"zero-point": 0.02, "spin–orbit": 0.0}}, "the_ion's_relaxation_from_the_neutral's_structure_in_ωB97M-V_eV": -0.39, "the_orbital_that_is_emptied_in_ωB97M-V": {"percent_on": {"Rh 4d": 50, "C 2p": 46}, "rms_radius_Å": 1.8, "without_that_electron_it_is_a": "doublet"}}, "attachment": {"vertical_electron_affinity": {"eV": {"ωB97M-V": 0.52, "PBE0-D3(BJ)": 0.55, "r²SCAN-D4": 0.62, "B2GP-PLYP-D3(BJ)": 0.59}, "agreement": "They agree on its sign, and span 0.10 eV (19% of ωB97M-V's).", "of_which_eV": {"spin–orbit": -0.01}}, "adiabatic_electron_affinity": {"eV": {"ωB97M-V": 1.0, "PBE0-D3(BJ)": 0.96, "r²SCAN-D4": 1.0, "B2GP-PLYP-D3(BJ)": 0.87}, "agreement": "They agree on its sign, and span 0.13 eV (13% of ωB97M-V's).", "of_which_eV": {"zero-point": 0.1, "spin–orbit": 0.0}}, "anion's_vertical_detachment_energy": {"eV": {"ωB97M-V": 1.43, "PBE0-D3(BJ)": 1.4, "r²SCAN-D4": 1.41, "B2GP-PLYP-D3(BJ)": 1.42}, "agreement": "They agree on its sign, and span 0.03 eV (2% of ωB97M-V's).", "of_which_eV": {"spin–orbit": -0.02}}, "the_ion's_relaxation_from_the_neutral's_structure_in_ωB97M-V_eV": -0.38, "the_extra_electron's_orbital_in_the_relaxed_anion_in_ωB97M-V": {"percent_on": {"Rh 4d": 57, "C 2p": 33, "Rh 5s": 6}, "rms_radius_Å": 1.8, "without_that_electron_it_is_a": "singlet"}}, "breaking": {"a_threshold_is": "The least energy that an electron has to bring, for two parts at rest in their lowest forms. An ion can appear later than that, since no barrier or rate of breaking is calculated, and attachment happens only at the molecule's resonances, which aren't calculated either. A negative threshold means that the step gives out energy. To break a bond into neutrals or an ion pair, an electron usually has to excite the molecule first, which can take several eV more than the energy given. Only the breaks that are listed were calculated, and another, such as one within a ligand or the loss of H2 or HX, may need less.", "breaks": [{"parts": [{"species": "Rh(C2H4)", "name": "(ethylene)rhodium", "spins": {"Rh(C2H4)": "doublet", "Rh(C2H4)⁺": "triplet", "Rh(C2H4)⁻": "singlet"}, "in_ωB97M-V_eV": {"adiabatic ionisation energy": 7.02, "adiabatic electron affinity": 0.3}}, {"species": "EtCp", "name": "ethylcyclopentadienyl radical", "spins": {"EtCp": "doublet", "EtCp⁺": "triplet", "EtCp⁻": "singlet"}, "in_ωB97M-V_eV": {"adiabatic ionisation energy": 7.92, "adiabatic electron affinity": 1.67}}], "thresholds": [{"bond dissociation energy at 0 K": "Rh(EtCp)(C2H4) → Rh(C2H4) + EtCp", "eV": {"ωB97M-V": 3.16, "PBE0-D3(BJ)": 3.16, "r²SCAN-D4": 3.29, "B2GP-PLYP-D3(BJ)": 3.58}, "agreement": "They agree on its sign, and span 0.42 eV (13% of ωB97M-V's).", "of_which_eV": {"zero-point": -0.15, "spin–orbit": -0.05}}, {"dissociative ionisation": "e⁻ + Rh(EtCp)(C2H4) → Rh(C2H4)⁺ + EtCp + 2 e⁻", "eV": {"ωB97M-V": 10.18, "PBE0-D3(BJ)": 10.26, "r²SCAN-D4": 10.46, "B2GP-PLYP-D3(BJ)": 10.78}, "agreement": "They agree on its sign, and span 0.60 eV (6% of ωB97M-V's).", "of_which_eV": {"zero-point": -0.12, "spin–orbit": -0.05}, "dissociation_energy_of_Rh(EtCp)(C2H4)⁺_into_these_in_ωB97M-V_eV": 3.75}, {"dissociative ionisation": "e⁻ + Rh(EtCp)(C2H4) → Rh(C2H4) + EtCp⁺ + 2 e⁻", "eV": {"ωB97M-V": 11.08, "PBE0-D3(BJ)": 10.97, "r²SCAN-D4": 11.05, "B2GP-PLYP-D3(BJ)": 11.39}, "agreement": "They agree on its sign, and span 0.42 eV (4% of ωB97M-V's).", "of_which_eV": {"zero-point": -0.13, "spin–orbit": -0.05}, "dissociation_energy_of_Rh(EtCp)(C2H4)⁺_into_these_in_ωB97M-V_eV": 4.65}, {"dissociative attachment": "e⁻ + Rh(EtCp)(C2H4) → Rh(C2H4)⁻ + EtCp", "eV": {"ωB97M-V": 2.86, "PBE0-D3(BJ)": 2.7, "r²SCAN-D4": 2.63, "B2GP-PLYP-D3(BJ)": 3.3}, "agreement": "They agree on its sign, and span 0.67 eV (23% of ωB97M-V's).", "of_which_eV": {"zero-point": -0.17, "spin–orbit": -0.02}, "dissociation_energy_of_Rh(EtCp)(C2H4)⁻_into_these_in_ωB97M-V_eV": 3.86}, {"dissociative attachment": "e⁻ + Rh(EtCp)(C2H4) → Rh(C2H4) + EtCp⁻", "eV": {"ωB97M-V": 1.49, "PBE0-D3(BJ)": 1.55, "r²SCAN-D4": 1.72, "B2GP-PLYP-D3(BJ)": 1.85}, "agreement": "They agree on its sign, and span 0.36 eV (24% of ωB97M-V's).", "of_which_eV": {"zero-point": -0.17, "spin–orbit": -0.05}, "dissociation_energy_of_Rh(EtCp)(C2H4)⁻_into_these_in_ωB97M-V_eV": 2.5}, {"ion pair": "e⁻ + Rh(EtCp)(C2H4) → Rh(C2H4)⁺ + EtCp⁻ + e⁻", "eV": {"ωB97M-V": 8.52, "PBE0-D3(BJ)": 8.64, "r²SCAN-D4": 8.89, "B2GP-PLYP-D3(BJ)": 9.05}, "agreement": "They agree on its sign, and span 0.53 eV (6% of ωB97M-V's).", "of_which_eV": {"zero-point": -0.15, "spin–orbit": -0.05}}]}, {"parts": [{"species": "Rh(EtCp)", "name": "(ethylcyclopentadienyl)rhodium", "spins": {"Rh(EtCp)": "triplet", "Rh(EtCp)⁺": "doublet", "Rh(EtCp)⁻": "quartet"}, "in_ωB97M-V_eV": {"adiabatic ionisation energy": 6.28, "adiabatic electron affinity": 0.52}}, {"species": "C2H4", "name": "ethylene", "spins": {"C2H4": "singlet", "C2H4⁺": "doublet"}, "in_ωB97M-V_eV": {"adiabatic ionisation energy": 10.23}, "notes": ["No form of C2H4⁻ was found that holds its electron and lies less than 1 eV above C2H4, in ωB97X-D3(BJ) and without zero-point energy."]}], "thresholds": [{"bond dissociation energy at 0 K": "Rh(EtCp)(C2H4) → Rh(EtCp) + C2H4", "eV": {"ωB97M-V": 1.76, "PBE0-D3(BJ)": 1.95, "r²SCAN-D4": 2.16, "B2GP-PLYP-D3(BJ)": 2.27}, "agreement": "They agree on its sign, and span 0.51 eV (29% of ωB97M-V's).", "of_which_eV": {"zero-point": -0.1, "spin–orbit": 0.0}}, {"dissociative ionisation": "e⁻ + Rh(EtCp)(C2H4) → Rh(EtCp)⁺ + C2H4 + 2 e⁻", "eV": {"ωB97M-V": 8.04, "PBE0-D3(BJ)": 8.19, "r²SCAN-D4": 8.33, "B2GP-PLYP-D3(BJ)": 8.4}, "agreement": "They agree on its sign, and span 0.36 eV (4% of ωB97M-V's).", "of_which_eV": {"zero-point": -0.09, "spin–orbit": 0.0}, "dissociation_energy_of_Rh(EtCp)(C2H4)⁺_into_these_in_ωB97M-V_eV": 1.61}, {"dissociative ionisation": "e⁻ + Rh(EtCp)(C2H4) → Rh(EtCp) + C2H4⁺ + 2 e⁻", "eV": {"ωB97M-V": 12.0, "PBE0-D3(BJ)": 12.16, "r²SCAN-D4": 12.33, "B2GP-PLYP-D3(BJ)": 12.55}, "agreement": "They agree on its sign, and span 0.55 eV (5% of ωB97M-V's).", "of_which_eV": {"zero-point": -0.16, "spin–orbit": 0.0}, "dissociation_energy_of_Rh(EtCp)(C2H4)⁺_into_these_in_ωB97M-V_eV": 5.57}, {"dissociative attachment": "e⁻ + Rh(EtCp)(C2H4) → Rh(EtCp)⁻ + C2H4", "eV": {"ωB97M-V": 1.24, "PBE0-D3(BJ)": 1.32, "r²SCAN-D4": 1.37, "B2GP-PLYP-D3(BJ)": 1.64}, "agreement": "They agree on its sign, and span 0.40 eV (32% of ωB97M-V's).", "of_which_eV": {"zero-point": -0.13, "spin–orbit": -0.01}, "dissociation_energy_of_Rh(EtCp)(C2H4)⁻_into_these_in_ωB97M-V_eV": 2.25}, {"ion pair": "e⁻ + Rh(EtCp)(C2H4) → Rh(EtCp)⁻ + C2H4⁺ + e⁻", "eV": {"ωB97M-V": 11.48, "PBE0-D3(BJ)": 11.53, "r²SCAN-D4": 11.54, "B2GP-PLYP-D3(BJ)": 11.92}, "agreement": "They agree on its sign, and span 0.44 eV (4% of ωB97M-V's).", "of_which_eV": {"zero-point": -0.2, "spin–orbit": -0.01}}]}], "notes": ["In ωB97M-V the lowest dissociative ionisation here is e⁻ + Rh(EtCp)(C2H4) → Rh(EtCp)⁺ + C2H4 + 2 e⁻, at 8.04 eV. It's the lowest in the other methods too.", "In ωB97M-V the lowest dissociative attachment here is e⁻ + Rh(EtCp)(C2H4) → Rh(EtCp)⁻ + C2H4, at 1.24 eV. It's the lowest in the other methods too."]}, "structures": [{"species": "Rh(EtCp)(C2H4)", "spin": "singlet", "spins_relaxed": ["singlet", "triplet"], "electronic_energies_of_other_low_spins_over_this_one_eV": {"triplet": {"ωB97M-V": 0.39, "PBE0-D3(BJ)": 0.36, "r²SCAN-D4": 0.35, "B2GP-PLYP-D3(BJ)": 0.62}}, "in_ωB97X-D3(BJ)": {"parts": [{"part": "Rh", "count": 1, "Hirshfeld_charge_e": 0.3}, {"part": "EtCp", "count": 1, "distances_Å": {"Rh–C": [2.068, 2.224, 2.225, 2.271, 2.272]}, "Hirshfeld_charge_e": -0.08}, {"part": "C2H4", "count": 1, "distances_Å": {"Rh–C": [2.063, 2.063]}, "Hirshfeld_charge_e": -0.22}], "angles_degrees": {"C2H4–Rh–EtCp": [144]}, "zero_point_energy_eV": 5.315, "atoms_Å": "Rh 0.000 0.000 0.000; C 0.040 2.090 -0.763; C -0.894 1.837 0.326; C -2.376 2.087 0.279; C -2.715 3.553 0.568; C -0.114 1.606 1.535; C 1.231 1.526 1.148; C 1.325 1.824 -0.272; H -0.229 2.371 -1.781; H -2.873 1.432 1.012; H -2.757 1.799 -0.713; H -3.803 3.723 0.530; H -2.240 4.220 -0.169; H -2.357 3.851 1.566; H -0.519 1.463 2.536; H 2.075 1.293 1.797; H 2.252 1.848 -0.846; C -1.339 -1.157 -1.061; C -1.426 -1.452 0.336; H -0.821 -1.867 -1.721; H -2.129 -0.587 -1.563; H -0.973 -2.381 0.710; H -2.284 -1.114 0.928"}}, {"species": "Rh(EtCp)(C2H4)⁺", "spin": "doublet", "⟨S²⟩_in_ωB97M-V": 0.76, "spins_relaxed": ["doublet", "quartet"], "starts_relaxed": {"by the learned potential": 36, "by DFT": 4}, "in_ωB97X-D3(BJ)": {"parts": [{"part": "Rh", "count": 1, "Hirshfeld_charge_e": 0.48, "Hirshfeld_spin": 0.63}, {"part": "EtCp", "count": 1, "distances_Å": {"Rh–C": [2.118, 2.161, 2.191, 2.208, 2.246]}, "Hirshfeld_charge_e": 0.39, "Hirshfeld_spin": 0.25}, {"part": "C2H4", "count": 1, "distances_Å": {"Rh–C": [2.198, 2.205]}, "Hirshfeld_charge_e": 0.14, "Hirshfeld_spin": 0.11}], "angles_degrees": {"C2H4–Rh–EtCp": [135]}, "zero_point_energy_eV": 5.335, "atoms_Å": "Rh 0.000 0.000 0.000; C -0.166 1.944 -0.931; C -1.004 1.845 0.268; C -2.487 2.055 0.307; C -2.820 3.553 0.350; C -0.126 1.711 1.391; C 1.202 1.605 0.884; C 1.183 1.833 -0.536; H -0.534 2.103 -1.945; H -2.902 1.549 1.193; H -2.945 1.595 -0.582; H -3.909 3.699 0.378; H -2.430 4.076 -0.537; H -2.390 4.030 1.244; H -0.433 1.628 2.434; H 2.100 1.436 1.480; H 2.051 1.834 -1.195; C -1.290 -1.101 -1.409; C -1.729 -1.351 -0.123; H -0.594 -1.788 -1.908; H -1.812 -0.394 -2.060; H -1.389 -2.245 0.417; H -2.611 -0.850 0.285"}}, {"species": "Rh(EtCp)(C2H4)⁻", "spin": "doublet", "⟨S²⟩_in_ωB97M-V": 0.76, "spins_relaxed": ["doublet", "quartet"], "starts_relaxed": {"by the learned potential": 32, "by DFT": 4}, "in_ωB97X-D3(BJ)": {"parts": [{"part": "Rh", "count": 1, "Hirshfeld_charge_e": 0.17, "Hirshfeld_spin": 0.81}, {"part": "EtCp", "count": 1, "distances_Å": {"Rh–C": [2.298, 2.312, 2.314, 2.323, 2.327]}, "Hirshfeld_charge_e": -0.65, "Hirshfeld_spin": 0.15}, {"part": "C2H4", "count": 1, "distances_Å": {"Rh–C": [2.072, 2.072]}, "Hirshfeld_charge_e": -0.52, "Hirshfeld_spin": 0.03}], "angles_degrees": {"C2H4–Rh–EtCp": [161]}, "zero_point_energy_eV": 5.211, "atoms_Å": "Rh 0.000 0.000 0.000; C -0.720 2.190 0.312; C 0.243 1.878 1.327; C 0.023 1.904 2.818; C -1.238 1.164 3.270; C 1.482 1.623 0.671; C 1.291 1.770 -0.744; C -0.073 2.114 -0.960; H -1.767 2.448 0.480; H -0.021 2.953 3.173; H 0.904 1.452 3.304; H -1.355 1.196 4.368; H -1.191 0.117 2.934; H -2.141 1.609 2.820; H 2.422 1.383 1.172; H 2.057 1.657 -1.513; H -0.542 2.297 -1.928; C -1.031 -1.600 -0.818; C -1.015 -1.693 0.630; H -0.403 -2.301 -1.392; H -1.968 -1.354 -1.339; H -0.380 -2.462 1.098; H -1.944 -1.520 1.194"}}], "notes_on_the_results": {"doubts": ["In ωB97M-V, Rh(C2H4)⁻ is a mixture of spins (⟨S²⟩ is 0.53, against 0.00 for a pure singlet), and no energy is corrected for that.", "The methods disagree on the spin of EtCp⁺: the singlet is lower in ωB97M-V, by up to 0.08 eV. The relaxed EtCp⁺ is taken as the triplet in every method."]}, "run_times": ["ωB97X-D3(BJ) relaxations of a neutral species, with its vibrations, and its single points in four functionals and with spin–orbit coupling, and its ions at that structure, its Hartree–Fock orbitals and its dipole in small fields, in PySCF (23 atoms): 1,389 s on 16 vCPUs (AMD EPYC).", "search over the ions' shapes, conformers and spins, with the learned potential OrbMol-v2, 5 runs (6 to 23 atoms): 25 to 222 s each on 4 vCPUs (AMD EPYC).", "ωB97X-D3(BJ) relaxations of a cation, with its vibrations, and its single points in four functionals and with spin–orbit coupling, in PySCF (23 atoms): 1,599 s on 16 vCPUs (AMD EPYC).", "ωB97X-D3(BJ) relaxations of an anion, with its vibrations, and its single points in four functionals and with spin–orbit coupling, in PySCF (23 atoms): 2,648 s on 16 vCPUs (Intel Xeon).", "search over shapes, conformers and spins, with the learned potential OrbMol-v2 (7 atoms): 22 s on 4 vCPUs (AMD EPYC).", "ωB97X-D3(BJ) relaxations of a neutral species, with its vibrations, and its single points in four functionals and with spin–orbit coupling, and its ions at that structure, its Hartree–Fock orbitals and its dipole in small fields, in PySCF, 2 runs (6 to 7 atoms): 58 to 1,003 s each on 4 vCPUs (AMD EPYC).", "ωB97X-D3(BJ) relaxations of a cation, with its vibrations, and its single points in four functionals and with spin–orbit coupling, in PySCF, 2 runs (6 to 7 atoms): 63 to 447 s each on 4 vCPUs (AMD EPYC).", "ωB97X-D3(BJ) relaxations of an anion, with its vibrations, and its single points in four functionals and with spin–orbit coupling, in PySCF (7 atoms): 612 s on 4 vCPUs (AMD EPYC).", "ωB97X-D3(BJ) relaxations of a neutral species, with its vibrations, and its single points in four functionals and with spin–orbit coupling, and its ions at that structure, its Hartree–Fock orbitals and its dipole in small fields, in PySCF, 2 runs (16 to 17 atoms): 939 to 2,021 s each on 8 vCPUs (AMD EPYC).", "ωB97X-D3(BJ) relaxations of a cation, with its vibrations, and its single points in four functionals and with spin–orbit coupling, in PySCF, 2 runs (16 to 17 atoms): 622 to 876 s each on 8 vCPUs (AMD EPYC).", "ωB97X-D3(BJ) relaxations of an anion, with its vibrations, and its single points in four functionals and with spin–orbit coupling, in PySCF, 2 runs (16 to 17 atoms): 391 to 2,226 s each on 8 vCPUs (AMD EPYC, Intel Xeon).", "ωB97X-D3(BJ) relaxations of an anion, in PySCF (6 atoms): 246 s on 4 vCPUs (Intel Xeon).", "a repeat of two charges' ωB97M-V single points, for the orbital between them, in PySCF (23 atoms): 379 s on 16 vCPUs (AMD EPYC)."]}